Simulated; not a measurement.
{"formula": "ScTi2Nb", "space_group": "P4/mmm", "property": "relaxed structure and formation energy", "method": {"name": "r²SCAN", "program": "dft", "known_error": "On alloys and other crystals with few anions or none in our tests, it missed measured formation enthalpies by 0.05 eV per atom and volumes by 1.5% on average. Its competing phases and elements may have used any of our builds. Put on one zero, their energies agreed within 0.13 meV per atom in nine of ten, but about one magnetic run in fifty ended in another state."}, "notes": ["A learned potential took the relaxation's first steps, and DFT finished it. No distortion of lower symmetry was looked for, except any that an order of spins or orbitals brings, so the crystal may be unstable against one.", "The hull is built from a list of measured and predicted phases of these elements, in the same method. Most of those were relaxed by a learned potential and then loosely by DFT, which in a few left the potential's cell as it was.", "In our tests the cohesive energies of 22 transition metals missed by 0.4 eV per atom on average, and a compound carries its elements' errors in proportion.", "The states at the Fermi level are averaged over about 0.1 eV.", "Our list of phases has no other structure of this formula, so none was compared.", "r²SCAN can give a metal moments that are too large, or that the real one lacks, and can choose the wrong order."], "structure": {"cell": {"a": 3.381, "c": 6.79}, "sites": [["Sc", "1a", 0, 0, 0], ["Ti", "2h", 0.5, 0.5, 0.2874], ["Nb", "1b", 0, 0, 0.5]], "relaxed_in": "r²SCAN", "before_relaxation": {"source": "a calculated one from the Alexandria database", "space_group": "P4/mmm", "cell": {"a": 3.428, "c": 6.549}, "sites": [["Sc", "1a", 0, 0, 0], ["Ti", "2h", 0.5, 0.5, 0.2907], ["Nb", "1b", 0, 0, 0.5]]}}, "values": {"formation_energy_eV_per_atom": 0.076, "energy_above_hull_meV_per_atom": 76, "cohesive_energy_eV_per_atom": 4.88, "band_gap_eV": 0.0, "states_at_fermi_level_per_eV_per_atom": 1.51, "unenhanced_sommerfeld_coefficient_mJ_per_K2_per_mol_of_atoms": 3.56, "density_g_per_cm3": 5.0, "volume_Å3_per_atom": 19.4, "magnetic_order": "antiferromagnetic", "kind_of_order_is_decided_in_this_method": true, "net_moment_μB_per_formula_unit": 0.0, "dimensions_of_bonding": 3, "is_polar": false, "nearest_neighbours_Å": {"Ti–Nb": 2.79, "Sc–Ti": 3.09}, "neighbours": {"Sc": "8 Ti at 3.09 Å, 4 Sc at 3.38 Å and 2 Nb at 3.40 Å", "Ti": "4 Nb at 2.79 Å, 5 Ti (1 at 2.89 and 4 at 3.38 Å) and 4 Sc at 3.09 Å", "Nb": "8 Ti at 2.79 Å, 4 Nb at 3.38 Å and 2 Sc at 3.40 Å"}, "lowest_mixture_of_other_formulas": [{"formula": "Ti", "share_of_atoms": 0.5}, {"formula": "Nb", "share_of_atoms": 0.25}, {"formula": "Sc", "share_of_atoms": 0.25}], "energy_above_that_mixture_meV_per_atom": 76}, "notes_on_the_results": {"notes": ["The formation energy is relative to hcp Sc (ferromagnetic in r²SCAN, unlike the real metal; the moments lower that metal by about 40 meV per Sc atom), ω-Ti (lower in r²SCAN than its usual form) and bcc Nb."]}, "run_times": {"relaxation_and_ground_state": ["The learned potential PET-MAD, first guess at the structure, which DFT may not use (4 atoms): 15 s on 4 vCPUs (AMD EPYC).", "r²SCAN single point, 20 runs: from 7 s (4 atoms, 128 k-points, spin-polarised) to 46 s (8 atoms, 256 k-points, spin-polarised, light settings) on 4 vCPUs (AMD EPYC), summing to 6.3 min.", "r²SCAN single point, 2 runs (8 atoms, spin-polarised): 9 s (256 k-points, light settings) and 21 s (1,372 k-points) on 16 vCPUs (AMD EPYC).", "r²SCAN relaxation, 2 runs (4 atoms, 486 k-points, spin-polarised, 7 steps): 33 to 37 s each on 4 vCPUs (AMD EPYC).", "r²SCAN relaxation, 3 runs (spin-polarised): from 18 s (8 atoms, 256 k-points, 8 steps) to 31 s (4 atoms, 2,744 k-points, 6 steps) on 16 vCPUs (AMD EPYC), summing to 76 s.", "r²SCAN single point (8 atoms, 256 k-points, spin-polarised, light settings): 68 s on 4 vCPUs (AMD EPYC).", "r²SCAN single point (8 atoms, 256 k-points, spin-polarised, light settings): 26 s on 16 vCPUs (AMD EPYC).", "r²SCAN single point with band energies (8 atoms, 1,372 k-points, bands at 157 k-points, spin-polarised): 24 s on 16 vCPUs (AMD EPYC).", "Together these used 77 vCPU-minutes."]}}